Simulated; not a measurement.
{"material": "GaN with In on 8.33% of the cation sites, as a (0001) film at -1% biaxial strain", "series": ["GaN with 4 X on cation sites, in a cell of 48 formula units, as a film at -1% strain: the element X changes", "GaN with 4 In on cation sites, in a cell of 48 formula units, as a film: the strain changes", "GaN with n In on cation sites, in a cell of 48 formula units, as a film at -1% strain: the number n changes"], "method": "Plane-wave PAW DFT in our DFT code, with static nuclei, in a neutral periodic cell of 48 formula units, Ga44In4N48. Structures were searched with the learned potential PET-MAD, which also proposed the steps, and relaxed on r²SCAN+rVV10's forces at the k-point (¼, ¼, ¼). Values in r²SCAN, PBEsol and LDA are each relaxed again in that functional, on its own lattice, and HSE06's are single points on the r²SCAN+rVV10 structures. Energies, gaps and charges are taken on four k-points that include Γ, after a search for lower electronic states, which also tries spin in the main method, and in the others if the gap is narrow. A gap is between the last filled and the first empty level there, a defect's included. The smooth cutoff is centred at 570 eV, or 510 eV in HSE06. The film is a bulk cell with no surfaces, whose plane is held at this strain from the same composition's stress-free wurtzite phase (positive is tensile). Its height is free. The cations are in one fixed quasi-random arrangement. Coordinations are Hoppe's effective ones, with their weighted bond lengths. The dopants' and vacancies' sites aren't searched again in the reversed state, so it can differ in energy. Uniform reversal is a climbing elastic band on which the columns of atoms along c are held in step. The atoms are otherwise free. A barrier is its top over the starting state. That top wasn't tested for a second unstable direction, so a lower way may lie beside it. The polarisation is half the charge that a reversal moves along c, by Berry phases. Those phases, and the images' and the reversed state's energies, are at (¼, ¼, ¼). The steepest slope is the field along c at which the band's own path would run downhill throughout. Nothing is relaxed in a field, so it only estimates the intrinsic coercive field. Real films switch by nuclei and moving walls, at lower fields. The free path holds no atoms, and its barrier depends on the cell's size. It was searched with PET-MAD, on which its way between the saddles rests. The other methods have only the saddle that is highest in the main one.", "known_errors": ["The checks against measurements give mean differences, for r²SCAN+rVV10 unless another method is named. Our marks were set beforehand. A value's is in brackets, and changes between compositions or stresses have to be within 50% of their size, with 80% going the right way.", "The polarisation, against the remanent one of AlScN, AlBN, AlYN, AlGdN, GaScN and ZnMgO films: 7% off on 15 values (mark 10%); the changes are 37% off; 6 of 6 go the right way. This met our marks.", "The steepest slope of a uniform reversal's energy against its polarisation, in stress-free cells, against alloy films' coercive fields: 4.0 times as large on 9 values (mark 50%). This missed our marks. In clamped AlScN it's 6 times. Films switch by nuclei and moving walls.", "That slope's relative changes, against those of coercive fields: the changes are 39% off; 12 of 14 go the right way. This met our marks.", "Barriers have no measured values. Other dopants weren't checked, nor the effects of vacancies.", "VASP's r²SCAN+rVV10 differs by 1% on 6 barriers (of 228 meV per formula unit on average).", "In undoped crystals, on 24 barriers (of 409 meV per formula unit on average), the differences from the RPA are 3% for r²SCAN+rVV10, 4% for r²SCAN, 8% for PBEsol, 4% for LDA and 2% for HSE06.", "The free path is searched twice, the second time harder, and the lower sound one is kept. ", "Our DFT code warns that the Berry phases' mesh is coarse, but 2×2×4 k-points changed 7 polarisations by 0.2% at most.", "Another quasi-random arrangement of the dopants changed 12 uniform barriers by 4% on average, and 19 meV per formula unit at most."], "starting_state": {"r²SCAN+rVV10": {"a_A": 3.175, "c_A": 5.244, "c_over_a": 1.652, "mean_u": 0.3744, "least_and_most_buckling_of_a_column_A": [0.58, 0.7], "volume_per_cation_site_A3": 22.89, "by_element": {"Ga": {"coordination": 4.0, "bond_A": 1.939, "bader_charge_e": 1.67}, "In": {"coordination": 4.0, "bond_A": 2.103, "bader_charge_e": 1.58}, "N": {"coordination": 3.9, "bond_A": 1.947, "bader_charge_e": -1.66}}, "mean_stress_in_the_plane_GPa": -4.5}, "gap_eV": {"r²SCAN+rVV10": 2.09, "HSE06": 2.97}}, "uniform_reversal": {"by the layered hexagonal structure": {"motion": "Each buckled layer flattens, and buckles the other way.", "barrier_meV_per_formula_unit": {"r²SCAN+rVV10": 620.3, "r²SCAN": 604.2, "PBEsol": 590.0, "LDA": 622.3, "HSE06": 613.9}, "polarisation_uC_per_cm2": {"r²SCAN+rVV10": 135.5, "r²SCAN": 134.7, "PBEsol": 135.1, "LDA": 138.1}, "steepest_slope_as_a_field_there_and_back_MV_per_cm": {"r²SCAN+rVV10": [48.9, 48.8], "r²SCAN": [47.2, 47.2], "PBEsol": [46.7, 46.6], "LDA": [49.8, 49.8]}, "reversed_state's_energy_meV_per_formula_unit": {"r²SCAN+rVV10": 0.0, "r²SCAN": 0.0, "PBEsol": 0.0, "LDA": 0.0}, "r²SCAN+rVV10": {"anions'_mean_travel_against_the_cations_A": 1.318, "effective_charge_of_an_anion_over_that_travel_e": -2.94, "images": {"charge_switched_uC_per_cm2": [0.0, 1.5, 10.6, 28.4, 55.8, 93.3, 135.5, 177.0, 213.0, 238.9, 258.7, 269.4, 271.0], "energy_meV_per_formula_unit": [0.0, 2.6, 28.4, 123.4, 312.3, 528.2, 621.4, 531.1, 327.7, 148.1, 35.8, 2.5, 0.0], "largest_force_left_eV_per_A": 0.04}}, "top": {"r²SCAN+rVV10": {"a_A": 3.175, "c_A": 5.266, "c_over_a": 1.659, "mean_u": 0.5, "least_and_most_buckling_of_a_column_A": [0.0, 0.0], "volume_per_cation_site_A3": 22.98, "by_element": {"Ga": {"coordination": 3.0, "bond_A": 1.829, "bader_charge_e": 1.69}, "In": {"coordination": 3.6, "bond_A": 2.053, "bader_charge_e": 1.66}, "N": {"coordination": 3.0, "bond_A": 1.836, "bader_charge_e": -1.69}}, "mean_stress_in_the_plane_GPa": -22.6}, "gap_eV": {"r²SCAN+rVV10": 2.34, "HSE06": 3.19}}}}, "lowest_free_path_found": {"search": "PET-MAD relaxed 10 paths, towards 1 reversed state. The one that was kept, by its r²SCAN+rVV10 top, began as the route by the layered hexagonal structure, taken by single columns. It has 21 high summits in PET-MAD, of which r²SCAN+rVV10 refined 1.", "barrier_meV_per_formula_unit": {"r²SCAN+rVV10": 124.9, "r²SCAN": 117.6, "PBEsol": 117.0, "LDA": 125.6, "HSE06": 114.9}, "r²SCAN+rVV10": {"barrier_eV_per_cell": 6.0, "barrier_over_the_lowest_uniform_one": 0.2, "columns_at_the_top": {"under a fifth of the way": 8, "on their way": 1, "over four fifths of the way": 15}}, "top": {"r²SCAN+rVV10": {"a_A": 3.175, "c_A": 5.36, "c_over_a": 1.688, "mean_u": 0.5411, "least_and_most_buckling_of_a_column_A": [-0.73, 0.75], "volume_per_cation_site_A3": 23.39, "by_element": {"Ga": {"coordination": 3.9, "bond_A": 1.93, "bader_charge_e": 1.67}, "In": {"coordination": 4.0, "bond_A": 2.098, "bader_charge_e": 1.59}, "N": {"coordination": 3.9, "bond_A": 1.938, "bader_charge_e": -1.67}}, "mean_stress_in_the_plane_GPa": -6.1}, "gap_eV": {"r²SCAN+rVV10": 2.03, "HSE06": 2.9}}}, "changes": {"from": "GaN with In on 8.33% of the cation sites, as a (0001) film at 0% biaxial strain", "the barrier to uniform reversal by the layered hexagonal structure, in meV per formula unit": {"r²SCAN+rVV10": 52.0, "r²SCAN": 46.1, "PBEsol": 47.9, "LDA": 52.3, "HSE06": 47.4, "methods_agree_on_the_sign": "yes"}, "the barrier on the lowest free path found, in meV per formula unit": {"r²SCAN+rVV10": 5.2, "r²SCAN": 4.7, "PBEsol": 4.9, "LDA": 5.5, "HSE06": 4.4, "methods_agree_on_the_sign": "yes"}, "the polarisation that reverses by the layered hexagonal structure, in μC/cm²": {"r²SCAN+rVV10": 4.1, "r²SCAN": 4.0, "PBEsol": 4.0, "LDA": 4.3, "methods_agree_on_the_sign": "yes"}}, "r²SCAN+rVV10_structure_at_the_top_by_the_layered_hexagonal_structure": {"cell_A": [[9.524, 0.0, 0.0], [0.0, 10.997, 0.0], [0.0, 0.0, 10.532]], "fractional_positions": {"Ga": "0.0007 0.9995 0.9736; 0.1673 0.2513 0.9798; 0.0001 0.1666 0.2094; 0.1646 0.4191 0.2174; 0.9950 0.0024 0.4621; 0.1605 0.2499 0.4565; 0.0005 0.1684 0.7298; 0.1624 0.4151 0.7140; 0.0021 0.5006 0.9725; 0.1658 0.7500 0.9680; 0.0013 0.6667 0.2166; 0.1656 0.9146 0.2101; 0.9935 0.4994 0.4657; 0.1604 0.7504 0.4671; 0.9996 0.6654 0.7244; 0.1631 0.9174 0.7195; 0.3327 0.9995 0.9683; 0.4989 0.2479 0.9656; 0.3321 0.1672 0.2163; 0.4976 0.4117 0.2180; 0.5063 0.2479 0.4715; 0.3288 0.1631 0.7206; 0.3327 0.4991 0.9652; 0.4996 0.7511 0.9611; 0.3313 0.6666 0.2107; 0.4985 0.9216 0.2181; 0.5063 0.7510 0.4752; 0.3297 0.6716 0.7244; 0.5001 0.9164 0.7222; 0.6672 0.9981 0.9566; 0.8336 0.2477 0.9718; 0.6664 0.1649 0.2064; 0.8340 0.4117 0.2003; 0.6726 0.0025 0.4818; 0.8336 0.2495 0.4654; 0.6716 0.1631 0.7281; 0.8377 0.4151 0.7385; 0.6660 0.5005 0.9677; 0.8338 0.7510 0.9700; 0.8339 0.9208 0.2224; 0.6737 0.4994 0.4714; 0.8364 0.7503 0.4747; 0.6713 0.6713 0.7224; 0.8385 0.9164 0.7182", "In": "0.3320 0.9984 0.4671; 0.5014 0.4162 0.7198; 0.3314 0.5028 0.4670; 0.6677 0.6672 0.2187", "N": "0.9992 0.0022 0.2016; 0.1654 0.2500 0.2087; 0.9990 0.1654 0.4792; 0.1499 0.4125 0.4378; 0.0018 0.0020 0.7342; 0.1675 0.2517 0.7275; 0.0007 0.1675 0.9600; 0.1693 0.4181 0.9938; 0.9955 0.5023 0.2022; 0.1657 0.7465 0.1991; 0.0016 0.6620 0.4866; 0.1487 0.9112 0.4392; 0.0020 0.4987 0.7360; 0.1634 0.7541 0.7360; 0.9971 0.6674 0.9545; 0.1688 0.9169 0.9904; 0.3321 0.0016 0.2319; 0.4984 0.2478 0.2043; 0.3329 0.1827 0.4668; 0.5153 0.4119 0.4865; 0.3291 0.9970 0.7036; 0.5006 0.2328 0.7326; 0.3314 0.1645 0.9701; 0.4972 0.4157 0.9511; 0.3364 0.5011 0.2352; 0.4864 0.7596 0.2031; 0.3334 0.6862 0.4761; 0.5161 0.9129 0.4961; 0.3178 0.5075 0.6976; 0.5020 0.7474 0.7331; 0.3331 0.6644 0.9593; 0.4972 0.9184 0.9442; 0.6659 0.9979 0.2077; 0.8345 0.2470 0.2234; 0.6687 0.1645 0.4546; 0.8332 0.4146 0.4689; 0.6712 0.9979 0.7308; 0.8327 0.2504 0.7139; 0.6675 0.1651 0.9800; 0.8350 0.4139 0.9699; 0.6639 0.4855 0.1922; 0.8487 0.7585 0.2490; 0.6680 0.6637 0.4571; 0.8343 0.9179 0.4785; 0.6817 0.5093 0.7467; 0.8356 0.7513 0.6956; 0.6681 0.6696 0.9837; 0.8343 0.9150 0.9620"}}, "run_times": ["one route's r²SCAN+rVV10 relaxations and elastic bands in our DFT code, with starts and steps from PET-MAD (96 atoms): 639 s on 8 vCPUs (AMD EPYC 9755).", "a search for paths with PET-MAD, and its r²SCAN+rVV10 saddles in our DFT code, 2 runs (96 atoms): 1,612 to 5,968 s each on 16 vCPUs (Intel Xeon 6975P-C).", "r²SCAN+rVV10 single points in our DFT code, with a search for lower electronic states and Bader charges (96 atoms): 473 s on 8 vCPUs (AMD EPYC 9755).", "the phases, bands and saddle relaxed again in r²SCAN, in our DFT code, with steps from PET-MAD (96 atoms): 1,037 s on 8 vCPUs (AMD EPYC 9755).", "r²SCAN single points in our DFT code, with a search for lower electronic states (96 atoms): 109 s on 8 vCPUs (AMD EPYC 9755).", "the phases, bands and saddle relaxed again in PBEsol, in our DFT code, with steps from PET-MAD (96 atoms): 547 s on 8 vCPUs (AMD EPYC 9755).", "PBEsol single points in our DFT code, with a search for lower electronic states (96 atoms): 128 s on 8 vCPUs (Intel Xeon 6975P-C).", "the phases, bands and saddle relaxed again in LDA, in our DFT code, with steps from PET-MAD (96 atoms): 550 s on 8 vCPUs (AMD EPYC 9755).", "LDA single points in our DFT code, with a search for lower electronic states (96 atoms): 66 s on 8 vCPUs (AMD EPYC 9755).", "HSE06 single points in our DFT code, with a search for lower electronic states (96 atoms): 31 s on one H100.", "r²SCAN+rVV10 single points in our DFT code, with a search for lower electronic states and Berry phases (96 atoms): 218 s on 8 vCPUs (AMD EPYC 9755).", "r²SCAN single points in our DFT code, with a search for lower electronic states and Berry phases (96 atoms): 263 s on 8 vCPUs (AMD EPYC 9755).", "PBEsol single points in our DFT code, with a search for lower electronic states and Berry phases (96 atoms): 193 s on 8 vCPUs (Intel Xeon 6975P-C).", "LDA single points in our DFT code, with a search for lower electronic states and Berry phases (96 atoms): 176 s on 8 vCPUs (AMD EPYC 9755)."]}